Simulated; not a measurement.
{"formula": "Nb3Au", "space_group": "Pm-3n", "property": "surface energy and work function", "of": {"face": "(1 0 0)", "terminations": ["Nb, with Nb2Au at 1.31 Å beneath it as cut", "Nb2Au, with Nb at 1.30 Å beneath it as cut"]}, "method": {"name": "r²SCAN on a slab", "program": "dft", "known_error": "In our r²SCAN tests on four faces of Fe and Ni, work functions were 0.25 to 1.0 eV too low, and Fe's mean surface energy matched measurement; other magnets' are untested."}, "notes": ["The slab was started in the crystal's magnetic order, and no other was tried at the face.", "The surface stress is rough: in our test on one face of a metal, it went from 0.8 to 1.9 N/m with the mesh and the thickness.", "The cut breaks 33.0 Nb–Nb (2.61 to 3.20 Å) and 22.0 Nb–Au (2.92 Å) bonds per nm², for the two new faces together.", "The slab's two sides differ, so its energy and stress are their means, and any pair of numbers is in the order of the terminations.", "The slab is bare and stoichiometric. A learned potential (PET-OMat) chose its cut and starting positions, from which r²SCAN relaxed it, with its middle held. A reconstruction may have been missed, and no other thickness was tried.", "The values leave out spin–orbit coupling."], "caution": "The crystal's structure or ground state is in some doubt; see the notes after the results.", "values": {"mean_surface_energy_J_per_m2": 2.34, "work_function_eV": [3.73, 4.45], "mean_tensile_surface_stress_averaged_over_directions_N_per_m": 2.7, "outer_atoms_move_out_from_slab_middle_A": [{"Nb": -0.16}, {"Nb": -0.16, "Au": -0.02}]}, "structure": {"cell": {"a": 5.218}, "sites": [["Nb", "6c", 0.25, 0, 0.5], ["Au", "2a", 0, 0, 0]], "relaxed_in": "r²SCAN", "starting_structure": "a measured one from the Crystallography Open Database", "slab": {"atoms": 16, "thickness_A": 10.4, "surface_cell": {"a": 5.22, "b": 5.22, "gamma": 90.0}}}, "ground_state": {"method": "r²SCAN", "program": "dft", "energy_above_hull_meV_per_atom": 6, "magnetic_order": "ferromagnetic", "kind_of_order_is_decided_in_this_method": false}, "notes_on_the_results": {"notes": ["Another cut of this face gives 2.35 J/m².", "The remaining notes are on the crystal's structure and ground state.", "The magnetic order is undecided, since the lowest states are too close to rank with confidence. DFT often gives a metal weak moments that the real one lacks, so this one's may not be real."]}, "run_times": {"this_property": ["The learned potential PET-OMat, first guess at the structure, which DFT may not use (8 atoms): 12 s on 4 vCPUs (Intel Xeon).", "The learned potential PET-OMat, screening and relaxations of candidate slabs, 3 runs (at most 96 atoms): from 28 s (1 face) to 70 s (8 faces) on 16 vCPUs, summing to 2.3 min.", "r²SCAN relaxation in a fixed cell, 7 runs (spin-polarised, cell with vacuum): from 5.8 min (16 atoms, 49 k-points, 5 steps) to 12 min (32 atoms, 25 k-points, 6 steps) on 16 vCPUs (AMD EPYC), summing to 69 min.", "r²SCAN single point, 10 runs: from 14 s (16 atoms, 832 k-points) to 4.8 min (24 atoms, 88 k-points, spin-polarised, cell with vacuum) on 16 vCPUs (AMD EPYC), summing to 25 min.", "r²SCAN single point, 5 runs (8 atoms): from 3.0 min (1,488 k-points) to 16 min (1,584 k-points, spin-polarised) on 4 vCPUs, summing to 47 min.", "Together these used 29 vCPU-hours.", "These runs were for 5 cuts of its faces together."]}}